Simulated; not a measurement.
{"formula": "NaCrAs2O7", "space_group": "C2", "property": "effective masses", "method": {"name": "r²SCAN+U without spin–orbit coupling or phonons, as the bare bands' conductivity masses, averaged over each edge's carriers at 300 K", "program": "The DFT code and BoltzTraP2 26.3.1"}, "notes": ["A carrier's mass is the harmonic mean over directions.", "The distance to the next band is the least at one k-point, among the states within 0.1 eV of the edge.", "The moments are held in their order, which a real crystal may have lost at 300 K. Another order, even of nearly the same energy, can halve or double a heavy mass.", "These masses can depend strongly on the U, and with the same U two codes differed by a quarter in one of our tests. Real carriers in such a crystal may hop as small polarons, which are left out.", "The remaining notes are on the crystal's structure and ground state.", "In our tests on oxides, the gap in r²SCAN with a U missed measured ones by 0.5 eV on average, and was about as often too wide as too narrow.", "r²SCAN+U can choose the wrong magnetic order, or give one to a crystal that really has none."], "caution": "Some of these results are doubtful; see the notes after them.", "structure": {"cell": {"a": 6.835, "b": 8.417, "c": 4.682, "beta": 101.63}, "sites": [["Na", "2a", 0, 0, 0], ["Cr", "2a", 0, 0.6157, 0], ["As", "4c", 0.2174, 0.2776, 0.4149], ["O", "2b", 0, 0.1941, 0.5], ["O", "4c", 0.1194, 0.7903, 0.2673], ["O", "4c", 0.1711, 0.4527, 0.2522], ["O", "4c", 0.2291, 0.6329, 0.8028]], "relaxed_in": "r²SCAN+U (U = 1 eV on Cr)", "starting_structure": "a calculated one from the Open Quantum Materials Database"}, "values": {"electron_mass_mₑ": 2.1, "electron_masses_by_direction_mₑ": {"at 26° from the normal to the ab plane": 1.4, "along b": 2.3, "at 4° from [10−1]": 3.7}, "electron_density_of_states_mass_mₑ": 3.6, "effective_density_of_conduction_states_at_300_K_per_cm3": 1.7e+20, "distance_to_the_next_conduction_band_of_its_spin_eV": 0.22, "hole_mass_mₑ": 11, "hole_masses_by_direction_mₑ": {"along b": 8.6, "at 9° from a": 8.8, "at 9° from the normal to the ab plane": 24}, "hole_density_of_states_mass_mₑ": 15, "effective_density_of_valence_states_at_300_K_per_cm3": 1.5e+21, "distance_to_the_next_valence_band_of_its_spin_eV": 0.01}, "ground_state": {"method": "r²SCAN+U", "program": "dft", "energy_above_hull_meV_per_atom": 5, "magnetic_order": "antiferromagnetic"}, "notes_on_the_results": {"notes": ["The magnetic cell is twice as large as the crystal's primitive cell. That folds the bands, so the next band can be the same one, brought from another wavevector."], "on_the_method": {"known_error": "We have no test on magnets or on bands as narrow as its holes', whose masses depend strongly on the functional and the U, and whose real carriers often hop as small polarons."}}, "run_times": {"this_property": ["r²SCAN+U single point with band energies, 5 runs (22 atoms, 144 k-points, spin-polarised): from 67 s (bands at 231 k-points) to 3.1 min (bands at 320 k-points) on 16 vCPUs, summing to 11 min.", "BoltzTraP2, band interpolation and Boltzmann transport (22 atoms, 10 bands, 552 irreducible k-points): 7 s on 4 vCPUs (Intel Xeon).", "Together these used 2.9 vCPU-hours."]}}